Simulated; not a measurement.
{"material": "amorphous SiO₂/largely crystalline HfO₂ with an oxide layer of 50% Be and 50% Nb, at 10.9×10¹⁴ cations/cm²", "family": "thinner and thicker dipole layers between amorphous silica and largely crystalline hafnia", "design": {"dopant": "Nb", "codopant": "Be", "share": 50, "cations": 12}, "added_cations_1e14_per_cm2": {"Be": 5.44, "Nb": 5.44}, "method": "Learned potentials made this structure. NEP89 quenched the two films, and PET-MAD relaxed them, and then, with every mass set to 25 u, melted the middle of the stack at 5000 K, held it at 3200 K for 4.5 ps, cooled it to 1400 K in 9 ps and then to 100 K, and relaxed it. r²SCAN at 500 eV (PAW, Γ point, dipole correction) then relaxed it for up to 12 steps, towards 0.12 eV/Å. Atoms tagged 0 stayed where the potentials put them, and those tagged 2 moved as one body. The undoped stacks' and crystalline oxides' values were calculated beforehand in the DFT code, with the same PAW files. A threshold shift is the vacuum step of a blank, which is the same stack with a layer of HfO₂, less this stack's. The blank's layer has as many cations as this one. What HSE06 adds to the blank is taken from a blank with eight. No cell was tested for whether bonds still join the silica to the hafnia.", "check_against_measurements": "At this dose the method failed its check. With La, Al and Y, mean shifts from the blank were 0.37 V off, where predicting no shift gives 0.29, though the three came out in the measured order. From the stack with no layer, which wasn't the check's zero, they were 0.20 V off. The measured values were interpolated or scaled from other doses, and the other elements and quantities are unchecked at this one. No measured shift was compared for Be. No measured shift was compared for Nb.", "limits": "There is no silicon channel, gate metal or fixed charge, and the layer was put at the interface by hand. The potentials have no explicit long-range electrostatics. PET-MAD's energies favour large dipoles more than r²SCAN's do, so it probably exaggerates differences between layers. The slab's free faces can set its gap. The melt's height is fixed by an assumed volume for each oxide, which the added thickness mostly repeats.", "note": "This is one small glass. Its step scatters from glass to glass by 0.6 to 1.2 V, depending on the layer, so only the mean of many is a prediction. A state's shares are as the DFT code divides it among the atoms, and another division would give other shares.", "zero_of_the_shifts": "The blank only adds HfO₂ to HfO₂, which should shift nothing, yet its vacuum step lies 0.41 ± 0.05 V from that of the stack with no layer, for an unknown cause. So the zero of these shifts is unsure by about that much, and those from the blank were mostly more negative than the measured ones. This layer's mean shift is negative from the blank and positive from the stack with no layer, so the calculation doesn't show which way it moves a threshold.", "threshold_shift_of_all_cells_V": {"mean": -0.128, "standard_error": 0.07, "cells": 126, "mean_from_the_stack_with_no_layer": 0.292}, "r2SCAN": {"vacuum_step_hafnia_less_silica_eV": -1.463, "slab_gap_eV": 3.359, "highest_filled_state_shares": {"O": 0.94, "Si": 0.02, "Hf": 0.02, "Be": 0.01, "Nb": 0.0}, "lowest_empty_state_shares": {"O": 0.32, "Si": 0.0, "Hf": 0.03, "Be": 0.0, "Nb": 0.64}, "threshold_shift_V": -0.376, "largest_force_left_eV_per_angstrom": 0.369, "dopants": {"Be": {"effective_coordination_number": 3.26, "oxygen_bond_angstrom": 1.595, "share_of_its_oxygens_on_Si": 0.37, "share_of_its_oxygens_on_Hf": 0.58}, "Nb": {"effective_coordination_number": 4.61, "oxygen_bond_angstrom": 1.911, "share_of_its_oxygens_on_Si": 0.12, "share_of_its_oxygens_on_Hf": 0.6}}, "Si_O_Si_bridges": 42, "oxygens_on_one_Si": 12, "O_O_bonds": 0}, "structure_from_the_learned_potentials": {"cell_angstrom": [10.5, 10.5, 30.0], "elements": "O O O O O Si Si O O O O O O O Si O O Si O O O Si Si Si Si O O Si O O O Si O Si O O O O O O O Si O O O Si O Si O O Si Si O O Si O Si O O Si Si O O O Si O Si O O Si O Si O O O O Hf Hf O Hf Hf O O O O O O O O Hf O O Hf Hf O Hf O Hf Hf O O O Hf O Hf Hf O Hf O Hf O O O O Hf O Hf Hf O Hf O Hf O Hf O O O O O O O O O O O O O O O Hf Hf Hf O O O O Be Nb Be O Nb O O O Nb Be Nb O O O O O Nb Nb O O Be Be O O O Be O O O O O", "tags": "000100001100000111100001011101001111100100100110101111101101001110011110211212212211111222212122211111211222112122121222111211122212112221212112111111111111111111111111111111111", "positions_angstrom": [[8.595, 2.858, 5.337], [7.49, 2.323, 7.647], [4.572, 2.184, 7.931], [3.119, 3.03, 15.114], [8.938, 7.068, 8.588], [7.246, 3.088, 6.238], [4.482, 1.883, 6.342], [7.182, 4.684, 6.52], [8.387, 10.008, 17.182], [2.01, 9.049, 10.354], [0.291, 10.341, 8.001], [3.583, 8.041, 5.885], [9.866, 8.601, 6.295], [5.073, 6.066, 6.449], [10.054, 2.414, 5.939], [9.893, 4.551, 11.817], [1.395, 0.938, 11.141], [4.665, 1.735, 9.482], [5.677, 1.819, 12.506], [5.875, 2.416, 5.658], [7.478, 7.368, 6.486], [3.532, 6.531, 6.489], [8.811, 2.454, 8.569], [4.633, 8.57, 12.272], [6.568, 6.095, 7.023], [8.887, 3.772, 9.458], [3.658, 2.56, 10.568], [6.446, 2.352, 15.707], [2.935, 6.519, 8.009], [3.573, 5.041, 9.902], [10.207, 0.818, 5.601], [3.209, 9.513, 6.472], [4.413, 4.324, 12.405], [0.922, 9.848, 11.229], [1.504, 5.952, 12.562], [3.497, 7.598, 12.858], [8.962, 1.145, 9.473], [2.65, 5.409, 5.675], [6.499, 6.269, 8.644], [6.185, 1.813, 9.986], [4.184, 0.282, 6.097], [2.167, 3.931, 6.216], [1.059, 5.431, 9.951], [8.343, 9.506, 8.114], [10.048, 2.59, 7.549], [7.701, 6.74, 9.647], [4.459, 8.571, 10.638], [9.527, 10.202, 9.011], [7.79, 5.586, 10.798], [0.786, 3.398, 5.513], [2.436, 2.046, 11.655], [2.444, 6.706, 13.648], [10.03, 9.59, 10.418], [4.537, 9.902, 13.232], [0.929, 4.887, 11.491], [2.064, 4.099, 7.85], [3.416, 9.354, 9.662], [0.858, 9.305, 12.721], [1.741, 9.798, 5.877], [8.561, 4.159, 10.987], [8.673, 8.107, 7.319], [3.147, 9.31, 8.075], [7.506, 8.161, 10.377], [6.164, 8.148, 12.504], [7.472, 8.859, 11.838], [3.262, 2.797, 5.811], [2.335, 5.307, 8.921], [4.004, 0.335, 9.806], [7.375, 0.005, 11.651], [6.852, 1.569, 11.486], [8.705, 8.394, 12.764], [0.245, 10.005, 6.411], [3.919, 2.782, 24.597], [1.963, 4.281, 19.885], [7.631, 2.812, 20.845], [1.477, 2.781, 24.657], [8.72, 1.083, 20.594], [2.627, 4.53, 24.232], [9.127, 8.03, 22.643], [4.957, 9.799, 15.433], [0.038, 6.28, 23.133], [9.168, 9.785, 24.593], [7.873, 6.344, 20.576], [0.814, 5.026, 15.698], [2.53, 9.471, 20.594], [7.784, 9.753, 20.736], [7.322, 1.091, 19.074], [9.167, 2.785, 24.595], [6.726, 2.782, 24.65], [2.626, 1.03, 24.23], [6.407, 1.033, 22.832], [5.13, 9.847, 20.971], [7.873, 4.532, 24.224], [6.378, 6.172, 19.13], [1.477, 9.779, 24.656], [0.04, 2.782, 23.127], [9.129, 1.038, 22.639], [1.047, 6.148, 19.443], [3.819, 4.781, 20.561], [1.995, 6.702, 17.473], [10.042, 1.103, 19.067], [0.065, 8.056, 19.125], [2.626, 8.029, 24.233], [2.109, 3.053, 17.688], [10.086, 8.549, 14.102], [5.288, 6.283, 23.123], [6.402, 4.533, 22.833], [7.873, 8.031, 24.225], [4.92, 4.597, 18.933], [6.102, 2.807, 19.164], [3.879, 1.033, 22.645], [6.006, 2.645, 17.196], [6.726, 6.283, 24.648], [3.92, 9.785, 24.602], [0.95, 9.984, 19.284], [3.878, 8.036, 22.646], [3.681, 0.787, 20.586], [7.876, 1.033, 24.222], [1.155, 1.031, 22.841], [0.042, 9.78, 23.126], [0.662, 0.03, 17.131], [6.241, 9.932, 19.251], [9.211, 7.652, 15.792], [5.289, 2.782, 23.124], [7.442, 4.428, 18.976], [10.323, 6.26, 21.023], [10.207, 4.574, 18.953], [1.153, 4.533, 22.846], [1.479, 6.28, 24.663], [3.922, 6.283, 24.599], [10.289, 9.836, 20.99], [6.727, 9.783, 24.651], [4.825, 1.015, 19.038], [8.011, 1.901, 15.652], [9.124, 4.538, 22.64], [3.875, 4.536, 22.643], [9.168, 6.282, 24.604], [10.26, 2.834, 20.91], [1.155, 8.026, 22.844], [8.942, 8.093, 20.476], [5.288, 9.783, 23.127], [8.798, 4.492, 20.516], [1.922, 1.369, 19.729], [6.404, 8.033, 22.834], [2.987, 0.235, 15.508], [10.223, 2.63, 17.135], [1.312, 6.425, 16.04], [4.337, 4.112, 14.194], [3.013, 8.092, 21.204], [4.697, 2.815, 20.909], [7.597, 8.104, 16.633], [0.953, 1.896, 14.829], [1.743, 3.498, 11.786], [3.377, 5.694, 14.565], [3.565, 7.917, 17.532], [2.104, 10.362, 16.673], [1.207, 3.272, 16.055], [6.72, 8.819, 15.169], [5.498, 1.196, 14.99], [7.475, 8.151, 18.825], [6.053, 3.74, 14.842], [9.69, 10.314, 14.816], [0.697, 2.809, 19.038], [9.424, 0.755, 16.377], [7.889, 2.842, 11.664], [3.132, 1.57, 13.049], [3.929, 4.127, 10.968], [4.692, 0.973, 13.215], [4.721, 7.437, 18.837], [1.38, 7.38, 14.728], [5.444, 9.456, 17.366], [2.477, 1.426, 14.574], [3.971, 7.992, 15.761], [2.636, 6.702, 20.538], [2.642, 9.498, 17.921], [6.723, 6.536, 17.05], [5.268, 6.12, 21.02]]}, "structure_after_r2SCAN": {"cell_angstrom": [10.5, 10.5, 30.0], "elements": "O O O O O Si Si O O O O O O O Si O O Si O O O Si Si Si Si O O Si O O O Si O Si O O O O O O O Si O O O Si O Si O O Si Si O O Si O Si O O Si Si O O O Si O Si O O Si O Si O O O O Hf Hf O Hf Hf O O O O O O O O Hf O O Hf Hf O Hf O Hf Hf O O O Hf O Hf Hf O Hf O Hf O O O O Hf O Hf Hf O Hf O Hf O Hf O O O O O O O O O O O O O O O Hf Hf Hf O O O O Be Nb Be O Nb O O O Nb Be Nb O O O O O Nb Nb O O Be Be O O O Be O O O O O", "tags": "000100001100000111100001011101001111100100100110101111101101001110011110211212212211111222212122211111211222112122121222111211122212112221212112111111111111111111111111111111111", "positions_angstrom": [[8.595, 2.858, 5.337], [7.49, 2.323, 7.647], [4.572, 2.184, 7.931], [2.894, 3.232, 15.036], [8.938, 7.068, 8.588], [7.246, 3.088, 6.238], [4.482, 1.883, 6.342], [7.182, 4.684, 6.52], [8.175, 10.048, 17.297], [1.994, 9.137, 10.414], [0.291, 10.341, 8.001], [3.583, 8.041, 5.885], [9.866, 8.601, 6.295], [5.073, 6.066, 6.449], [10.054, 2.414, 5.939], [9.864, 4.561, 11.793], [1.326, 1.067, 10.999], [4.644, 1.759, 9.481], [5.606, 1.901, 12.45], [5.875, 2.416, 5.658], [7.478, 7.368, 6.486], [3.532, 6.531, 6.489], [8.811, 2.454, 8.569], [4.519, 8.65, 12.25], [6.568, 6.095, 7.023], [8.863, 3.779, 9.449], [3.643, 2.614, 10.537], [6.059, 2.523, 15.664], [2.935, 6.519, 8.009], [3.57, 5.083, 9.901], [10.207, 0.818, 5.601], [3.209, 9.513, 6.472], [4.209, 4.437, 12.441], [0.88, 9.99, 11.197], [1.42, 6.037, 12.501], [3.321, 7.737, 12.819], [8.966, 1.147, 9.472], [2.65, 5.409, 5.675], [6.499, 6.269, 8.644], [6.17, 1.835, 9.957], [4.184, 0.282, 6.097], [2.167, 3.931, 6.216], [1.028, 5.486, 9.899], [8.343, 9.506, 8.114], [10.048, 2.59, 7.549], [7.69, 6.752, 9.646], [4.423, 8.584, 10.608], [9.527, 10.202, 9.011], [7.774, 5.599, 10.795], [0.786, 3.398, 5.513], [2.379, 2.131, 11.58], [2.235, 6.877, 13.619], [10.01, 9.589, 10.415], [4.428, 10.012, 13.15], [0.877, 4.96, 11.439], [2.064, 4.099, 7.85], [3.383, 9.394, 9.66], [0.737, 9.634, 12.744], [1.741, 9.798, 5.877], [8.531, 4.167, 10.975], [8.673, 8.107, 7.319], [3.147, 9.31, 8.075], [7.458, 8.163, 10.388], [6.044, 8.196, 12.516], [7.35, 8.897, 11.828], [3.262, 2.797, 5.811], [2.335, 5.307, 8.921], [3.96, 0.375, 9.817], [7.289, 0.032, 11.629], [6.793, 1.604, 11.471], [8.585, 8.492, 12.786], [0.245, 10.005, 6.411], [3.32, 3.086, 24.395], [1.402, 4.587, 19.713], [7.071, 3.067, 20.68], [0.878, 3.085, 24.455], [8.214, 1.371, 20.367], [2.027, 4.835, 24.03], [8.528, 8.334, 22.441], [4.682, 9.953, 15.39], [-0.561, 6.584, 22.931], [8.568, 10.09, 24.391], [7.317, 6.587, 20.405], [0.247, 5.194, 15.285], [1.96, 9.782, 20.43], [7.238, 10.049, 20.568], [6.827, 1.371, 18.852], [8.568, 3.089, 24.393], [6.126, 3.087, 24.448], [2.026, 1.335, 24.028], [5.807, 1.337, 22.63], [4.536, 10.118, 20.777], [7.273, 4.836, 24.022], [5.88, 6.392, 18.924], [0.878, 10.083, 24.454], [-0.559, 3.086, 22.925], [8.53, 1.343, 22.437], [0.457, 6.425, 19.242], [3.27, 5.091, 20.35], [1.18, 6.835, 17.208], [9.486, 1.397, 18.731], [-0.526, 8.334, 18.943], [2.027, 8.334, 24.031], [1.662, 3.463, 17.488], [9.944, 8.917, 14.06], [4.689, 6.587, 22.921], [5.803, 4.837, 22.631], [7.274, 8.336, 24.023], [4.399, 4.813, 18.766], [5.551, 3.058, 19.028], [3.28, 1.337, 22.443], [5.42, 2.883, 17.059], [6.127, 6.587, 24.446], [3.32, 10.089, 24.4], [0.447, 10.232, 19.099], [3.278, 8.341, 22.444], [3.121, 1.096, 20.401], [7.276, 1.337, 24.02], [0.555, 1.336, 22.639], [-0.558, 10.084, 22.924], [0.41, 0.407, 17.015], [5.726, 10.231, 19.097], [9.317, 7.745, 15.816], [4.689, 3.086, 22.922], [6.916, 4.659, 18.8], [9.75, 6.545, 20.825], [9.651, 4.841, 18.731], [0.553, 4.837, 22.644], [0.88, 6.584, 24.461], [3.323, 6.587, 24.397], [9.726, 10.178, 20.764], [6.128, 10.088, 24.449], [4.295, 1.304, 18.885], [7.588, 2.008, 15.809], [8.524, 4.843, 22.438], [3.276, 4.841, 22.441], [8.568, 6.586, 24.402], [9.7, 3.086, 20.675], [0.555, 8.331, 22.642], [8.36, 8.365, 20.3], [4.689, 10.088, 22.925], [8.258, 4.738, 20.325], [1.372, 1.653, 19.507], [5.805, 8.338, 22.632], [2.73, 0.453, 15.449], [9.862, 2.917, 16.876], [0.22, 6.723, 15.792], [4.129, 4.342, 14.222], [2.475, 8.398, 20.987], [4.122, 3.107, 20.74], [7.548, 8.219, 16.579], [0.765, 2.17, 14.527], [1.723, 3.595, 11.686], [3.136, 5.904, 14.607], [2.827, 7.896, 17.172], [1.839, 10.604, 16.607], [0.847, 3.534, 15.747], [6.558, 8.932, 15.236], [5.202, 1.358, 14.866], [6.889, 8.377, 18.705], [5.872, 3.915, 14.77], [9.355, 10.586, 14.901], [0.231, 3.128, 18.752], [9.044, 0.972, 16.511], [7.864, 2.85, 11.651], [3.022, 1.663, 12.987], [3.853, 4.163, 10.978], [4.596, 1.104, 13.19], [4.126, 7.355, 18.262], [1.053, 7.574, 14.547], [5.012, 9.794, 17.266], [2.306, 1.636, 14.47], [3.514, 8.262, 15.528], [2.085, 7.051, 20.239], [2.152, 9.534, 17.779], [6.669, 6.663, 16.932], [4.674, 6.47, 20.789]]}, "run_times": ["melt and quench of 2 cells with the learned potential PET-MAD, 64 runs (177 atoms): 2,100 to 5,420 s each on 4 vCPUs (AMD EPYC, Intel Xeon).", "r²SCAN relaxation, 127 runs (177 atoms): 115 to 738 s each on 16 vCPUs (AMD EPYC, Intel Xeon).", "HSE06 single point, 4 runs (177 atoms): 435 to 541 s each on 16 vCPUs (AMD EPYC)."]}